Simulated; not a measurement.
{"fragment": "CH2CC", "formula": "C3H2", "covered_by": "tmm*, 2 in the cell, or 1.9 a nm²", "abbreviations": {"tmm": "trimethylenemethane, C4H6"}, "face": "RuAl(100)", "about": "Part of a network of reactions for the thermal atomic layer deposition of RuAl on itself. The slab was cut from the crystal at rev-vdW-DF2's lattice (a = 2.993 Å), and is 8.8 Å thick, with its lowest 57% of atoms held and Al outermost. In rev-vdW-DF2 it had the lowest surface energy of 8 endings of 5 low-index faces that aren't polar, each in its smallest cell, at chemical potentials midway between those of the film's equilibria with its two neighbouring solids. In rev-vdW-DF2's tests of this slab with Cl, CO and an adatom, a finer k-mesh than the energies' moved an energy of adsorption by up to 0.02 eV (0.9%), a wider cell (where the site was the same) by 0.02 eV (0.9%), and more held layers by 0.02 eV (1.2%), where the percentages are of those energies' mean size.", "method": "Plane-wave PAW DFT in our DFT code. rev-vdW-DF2 made the structures and vibrations, from starts that learned potentials proposed, and r²SCAN+rVV10, optB88-vdW and RPBE are single points on those structures. optB88-vdW is close kin to rev-vdW-DF2, so their agreement shows little. RPBE has no dispersion, so it binds large fragments too weakly, to the slab and to each other. A star marks what is adsorbed. Energies are electronic, with no zero-point energy unless they say so. PET-MAD ran with D3 dispersion. The slab is Al48Ru36, with its lowest 48 atoms held, in a cell of 1.07 nm² by 25 Å, with a dipole correction. Its k-mesh is 2×2 shifted for structures and 3×3 for energies, which are extrapolated from a Gaussian smearing of 0.2 eV. Each energy had a search for lower electronic states. rev-vdW-DF2's also tested for a magnet, and the other methods have spin only where it found one. In a bond or a structure the slab's atoms are marked (s) and the layer's (l), and z is from the slab's highest atom under the layer alone. Atoms count as bonded within 1.22 times the sum of their covalent radii plus 0.1 Å, and hollows of different stacking aren't told apart. Wavenumbers are with the slab held still, so by the reduced mass the stretch of a bond to one of its atoms is too low, by up to about half where that atom is much the lighter. The layer is held still too, so the stretch of a heavy atom's bond to one of its light atoms can be several times too low. The layer's copies are spectators, and whatever the equation names is added to them. Every structure has that same count, which stay whole on the slab but are arranged anew, and its energy is taken against the layer alone, as its own search arranged it, which needn't be the lowest way. What is added can squeeze the spectators into the rest of a small cell, which can cost more than on a wide face at this coverage. Only a metal atom that is added, bare or in a complex, may bond to spectators, and not if one of its ligands is their like. Any other bond to one counts as another species, and so as another step. Whether such a layer would form, or last at a process's temperature, isn't tested here.", "the_layer_alone_in_rev-vdW-DF2": {"copies_by_their_bonds": {"C to 1 Al (×3)": 2}}, "known_errors": ["Against 9 binding energies of H, O and small molecules on Ru, Rh and Ir, derived from measurements, the mean absolute error was 0.33 eV (29% of the mean size) in rev-vdW-DF2, 0.49 (43%) in r²SCAN+rVV10, 0.33 (29%) in optB88-vdW and 0.29 (25%) in RPBE. In rev-vdW-DF2, all of them were too strong. RPBE's error is mostly that of NH₃ and two alkanes, which it binds too weakly or not at all. In rev-vdW-DF2, 7 differences between them of over 0.2 eV (0.61 on average) were 25% off, and 100% had the right sign. So rev-vdW-DF2 missed our pass mark (0.2 eV and 25%, with differences under 50% off and 85% right in sign). Trends between faces are barely tested. No measured case had a halogen, a precursor or a large ligand, or was on Mo or a compound.", "That check is of clean faces. Among spectators only two values were checked, water's binding among O on Ru and CO's barrier to burning among O on Rh (with 0.44 of a layer, against the measured 0.5), and the mean absolute error was 0.18 eV (20% of the mean size) in rev-vdW-DF2, 0.33 (37%) in r²SCAN+rVV10, 0.18 (21%) in optB88-vdW and 0.27 (30%) in RPBE. These are too few for a pass.", "A lower arrangement may exist. A fragment that is no step's reactant has seldom had such a start.", "Of 161 random states and tops on covered faces, a search twice as long from another seed found one lower by over 0.1 eV for 29 (18%), by 1.12 eV at most, and only a higher one for 25. It found one for 1 of the 2 that had none.", "In 14 random cases with no spin in the narrower cells, VASP's r²SCAN+rVV10 gave the saddles' heights over their two ends within 0.008 eV of this program's on average (1.0% of their mean size), and 0.04 eV at worst."], "search": "The learned potential PET-MAD relaxed 56 starts, and then 32 changes to the lowest. Another learned potential relaxed the lowest again. DFT relaxed 5 of the proposed structures.", "reaction": "3 CH4(g) → CH2CC* + 5 H2(g)", "its_energy_eV": {"covered": {"rev-vdW-DF2": 4.27, "r²SCAN+rVV10": 4.85, "optB88-vdW": 4.1, "RPBE": 5.1, "range": "1.00 eV, 22% of their mean size (0.75 eV without RPBE)", "signs": "agree"}, "clean": {"rev-vdW-DF2": 4.22, "r²SCAN+rVV10": 4.9, "optB88-vdW": 4.11, "RPBE": 5.03}}, "rise_from_the_clean_face_eV": {"rev-vdW-DF2": 0.05, "r²SCAN+rVV10": -0.05, "optB88-vdW": -0.02, "RPBE": 0.07, "range": "0.12 eV, of values near zero (0.10 eV without RPBE)", "signs": "differ"}, "in_rev-vdW-DF2": {"bonded": "C to 2 Al; C to 1 Al", "bonded_on_the_clean_face": "C to 2 Al and 1 Ru; C to 2 Al; C to 1 Al", "bonds_to_the_slab_Å": {"C1–Al(s)": [2.01, 2.35], "C3–Al(s)": [2.11]}, "own_bonds_Å": {"C1–C2": 1.26, "C2–C3": 1.42, "C3–H4": 1.1, "C3–H5": 1.1}, "bader_charge_e": -1.61, "bader_charges_e": {"C1": -0.73, "C2": -0.48, "C3": -0.46, "H4": 0.03, "H5": 0.03}, "work_function_eV": {"the_layer_alone": 3.76, "with_it": 4.04}, "to_the_nearest_spectators_Å": ["H5–H(l) 2.18", "H4–H(l) 2.64"], "structure_Å": "C1 0.00 0.00 1.42; C2 -0.29 1.14 1.86; C3 -0.83 2.45 2.03; H4 -1.76 2.44 2.61; H5 -0.12 3.16 2.49; Al(s) -0.21 -1.27 -0.12; Al(s) 1.32 1.09 -0.20; Al(s) -1.13 2.89 -0.01; H(l) 0.12 5.32 2.57; H(l) -4.29 3.11 2.29"}, "run_times": ["a search for a fragment's layers with the learned potential PET-MAD (144 atoms): 2,945 s on 16 vCPUs (AMD EPYC).", "anneals by molecular dynamics, and relaxations with a learned potential, and not DFT (104 atoms): 141 s on one shared H100.", "relaxations with a learned potential, and not DFT, 2 runs (104 to 109 atoms): 1 to 2 s each on one shared H100.", "rev-vdW-DF2 relaxation of a slab in our DFT code, 10 runs (104 to 109 atoms): 63 to 168 s each on 16 vCPUs (AMD EPYC, Intel Xeon).", "rev-vdW-DF2 single point on a slab in our DFT code, with a search for lower electronic states, 5 runs (104 to 109 atoms): 25 to 527 s each on 16 vCPUs (AMD EPYC, Intel Xeon).", "a search for a fragment's poses with the learned potential PET-MAD (89 atoms): 535 s on 16 vCPUs (AMD EPYC).", "a search for a fragment's poses among spectators with the learned potential PET-MAD (109 atoms): 237 s on 16 vCPUs (Intel Xeon).", "r²SCAN+rVV10 single point on a slab in our DFT code, with a search for lower electronic states, 2 runs (104 to 109 atoms): 160 to 363 s each on 16 vCPUs (AMD EPYC, Intel Xeon).", "optB88-vdW single point on a slab in our DFT code, with a search for lower electronic states, 2 runs (104 to 109 atoms): 58 to 67 s each on 16 vCPUs (AMD EPYC, Intel Xeon).", "RPBE single point on a slab in our DFT code, with a search for lower electronic states, 2 runs (104 to 109 atoms): 77 to 87 s each on 16 vCPUs (Intel Xeon).", "rev-vdW-DF2 force constants of an adsorbate by finite differences in our DFT code (109 atoms): 1,862 s on 16 vCPUs (Intel Xeon)."]}